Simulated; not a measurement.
{"material": "4 layers of MoSe₂, stacked as AbA BcB CaC AcA", "series": ["4 layers of MoSe₂: the stacking changes"], "method": "Plane-wave PAW DFT in VASP, with static nuclei and a dipole correction, for a free-standing stack. It's relaxed in r²SCAN+rVV10 at 380 eV and 12×12 k-points, and again in each of rev-vdW-DF2, optB86b-vdW and LDA, on that method's own lattice. The lattice is the lone layer's. HSE06-D3(BJ) gives single points on the r²SCAN+rVV10 structures, at 350 eV and 6×6 k-points. Levels are generalised Kohn–Sham ones, on the mesh and the lines of symmetry, or for HSE06 on its mesh and at the main method's edges and valleys. Spin–orbit coupling is left out unless it's named, and starts with spin were tried in r²SCAN+rVV10. Each layer's type of structure is assumed, and it may never have been made in that form. The stacking is chosen, and keeps its threefold symmetry. It needn't be the lowest. The FFT grids are set by hand, so that compared runs share them, and VASP warns wherever one is under its accurate size.", "definitions": "A stacking's letters are its planes' sites from the bottom, with capitals for the anions and a space between layers. Two layers are parallel if the sites run the same way from the first plane of each to its second. The binding energy is against the layers alone on the same lattice, per area of one interface, and a spacing is between the facing planes of atoms. The potential's step is the electrostatic potential in the vacuum above less that below, and so is positive where the dipole points up. An electron's vacuum level is that much higher below than above. The polarisation is the dipole per area, which is ε₀ times the step. The moved electrons are those that cross the middle of a gap as the layers are put together.", "known_errors": ["Against measurements, r²SCAN+rVV10's mean absolute error, as a share of their mean, is 16% for the steps of BN's and four dichalcogenides' parallel stacks of 2 to 6 layers (chiefly Wang et al., arXiv:2108.07659, and Cao et al., arXiv:2407.20303; 14 values, mostly too low; 18% in changes between like cases, with 13 of 16 the right way; mark met); 0.3% for hexagonal layers' lattice constants, against their bulk crystals' (11 values, mostly too high; 2.2% in changes between like cases, with 53 of 53 the right way; mark met); 1.6% for the distances between layers' middles, against their bulk crystals' (13 values, mostly too high; 3.4% in changes between like cases, with 67 of 67 the right way; mark met). The marks are our own, and were set beforehand.", "r²SCAN+rVV10's steps are 10% off measured ones in bilayers and 20% in thicker stacks, for BN and dichalcogenides. It puts MoS₂'s above those of WS₂, MoSe₂ and WSe₂, where the one study of all four puts it lowest.", "The LDA has no long-range dispersion. Its binding energies in an early sample of bilayers differ from r²SCAN+rVV10's by 34% (144 cases, mostly below, and 50% at worst).", "Band edges and gaps weren't checked against measurements. These methods' gaps, HSE06's included, are usually under a free layer's quasiparticle gap."], "layers": [{"layer": "MoSe₂", "structure": "trigonal prismatic (H)", "r²SCAN+rVV10": {"own_lattice_constant_A": 3.302, "strain_percent": 0.0, "size_of_its_own_step_V": 0.0}}], "each_layer_against_the_one_below": ["parallel", "parallel", "antiparallel"], "lattice_constant_A": {"r²SCAN+rVV10": 3.302, "rev-vdW-DF2": 3.294, "optB86b-vdW": 3.291, "LDA": 3.244}, "binding_energy_meV_per_A2": {"r²SCAN+rVV10": 21.85, "LDA": 13.14}, "spacings_from_the_bottom_A": {"r²SCAN+rVV10": [3.251, 3.245, 3.254], "rev-vdW-DF2": [3.153, 3.154, 3.161], "optB86b-vdW": [3.166, 3.168, 3.173], "LDA": [3.041, 3.046, 3.046]}, "potential's_step_mV": {"r²SCAN+rVV10": -98.9, "rev-vdW-DF2": -110.2, "optB86b-vdW": -105.2, "LDA": -138.4, "HSE06-D3(BJ)": -95.5}, "methods_agree_on_its_sign": "yes", "polarisation_pC_per_m": {"r²SCAN+rVV10": -0.876, "rev-vdW-DF2": -0.976, "optB86b-vdW": -0.931, "LDA": -1.225, "HSE06-D3(BJ)": -0.846}, "rise_of_the_mean_potential_at_the_atoms_from_each_layer_to_the_next_mV": {"r²SCAN+rVV10": [-40.6, -49.1, -8.7], "rev-vdW-DF2": [-43.7, -54.2, -11.7], "rev-vdW-DF2 with spin–orbit coupling": [-43.9, -54.3, -11.5], "optB86b-vdW": [-42.2, -51.7, -10.6], "LDA": [-53.6, -67.5, -16.1], "HSE06": [-38.8, -47.6, -8.8]}, "electrons_moved_up_across_each_gap_1e12_per_cm2": {"r²SCAN+rVV10": [1.41, 1.51, 0.08]}, "gap_eV": {"r²SCAN+rVV10": 1.121, "rev-vdW-DF2": 0.931, "rev-vdW-DF2 with spin–orbit coupling": 0.91, "optB86b-vdW": 0.958, "LDA": 0.84, "HSE06": 1.54}, "valence_and_conduction_edges_against_the_vacuum_above_eV": {"r²SCAN+rVV10": [-5.271, -4.15], "rev-vdW-DF2": [-5.266, -4.335], "rev-vdW-DF2 with spin–orbit coupling": [-5.249, -4.339], "optB86b-vdW": [-5.231, -4.273], "LDA": [-5.225, -4.385], "HSE06": [-5.469, -3.929]}, "their_places": {"r²SCAN+rVV10": ["Γ, with 5%, 32%, 49% and 14% on the layers from the bottom", "0.56 of the way from Γ to K, with 24%, 39%, 27% and 10% on the layers from the bottom"], "rev-vdW-DF2 with spin–orbit coupling": ["Γ, with 4%, 31%, 50% and 14% on the layers from the bottom", "0.56 of the way from Γ to K, with 26%, 39%, 25% and 9% on the layers from the bottom"], "HSE06": ["Γ, with 6%, 33%, 48% and 14% on the layers from the bottom", "0.56 of the way from Γ to K, with 23%, 39%, 28% and 11% on the layers from the bottom"]}, "r²SCAN+rVV10_structure": {"cell_A": [[2.8598, -1.6511, 0.0], [2.8598, 1.6511, 0.0], [0.0, 0.0, 37.0]], "fractional_positions": {"Se": "0.0000 0.0000 0.1887; 0.0000 0.0000 0.2785; 0.3333 0.3333 0.3663; 0.3333 0.3333 0.4561; 0.6667 0.6667 0.5438; 0.6667 0.6667 0.6336; 0.0000 0.0000 0.7216; 0.0000 0.0000 0.8114", "Mo": "0.3333 0.3333 0.2336; 0.6667 0.6667 0.4112; 0.0000 0.0000 0.5887; 0.6667 0.6667 0.7665"}}, "run_times": ["r²SCAN+rVV10 relaxation in VASP, 3 runs (3 atoms): 43 to 107 s each on 8 vCPUs (AMD EPYC).", "r²SCAN+rVV10 relaxation in VASP (12 atoms): 435 s on 16 vCPUs (Intel Xeon).", "r²SCAN+rVV10 single point and bands in VASP (12 atoms): 197 s on 32 vCPUs (Intel Xeon).", "rev-vdW-DF2 relaxation in VASP, 3 runs (3 to 12 atoms): 55 to 491 s each on 8 vCPUs (AMD EPYC).", "rev-vdW-DF2 single point and bands in VASP (12 atoms): 219 s on 16 vCPUs (AMD EPYC).", "rev-vdW-DF2 single point and bands with spin–orbit coupling in VASP (12 atoms): 442 s on 32 vCPUs (AMD EPYC).", "optB86b-vdW relaxation in VASP, 3 runs (3 to 12 atoms): 57 to 651 s each on 8 vCPUs (AMD EPYC).", "optB86b-vdW single point and bands in VASP (12 atoms): 213 s on 16 vCPUs (AMD EPYC).", "LDA relaxation in VASP, 3 runs (3 to 12 atoms): 30 to 601 s each on 8 vCPUs (AMD EPYC).", "LDA single point and bands in VASP (12 atoms): 190 s on 16 vCPUs (AMD EPYC).", "r²SCAN+rVV10 single points with spin in VASP (12 atoms): 964 s on 16 vCPUs (AMD EPYC).", "r²SCAN+rVV10 single points of the layers, together and alone, in VASP (12 atoms): 414 s on 16 vCPUs (AMD EPYC).", "HSE06-D3(BJ) single point in VASP (12 atoms): 505 s on 32 vCPUs (AMD EPYC)."]}